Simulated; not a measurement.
{"formula": "La6IrSb2", "space_group": "P-62m", "property": "Mössbauer parameters", "of": {"nucleus": "193Ir"}, "method": {"name": "r²SCAN+rVV10", "program": "dft", "known_error": "These runs use the DFT code's usual PAW data, as the ground state did."}, "notes": ["The hyperfine field rests on the calculated magnetic order, leaves out its orbital and dipolar parts, which can be as large, and isn't given as a value. It has hardly been tested at this nucleus, and may be several times off.", "Spin–orbit coupling is left out, which can move the gradients at and beside Ir and Sb. In our tests it moved some heavy elements' by next to nothing, and Bi's in Bi₂Se₃ by over half.", "The gradients are those of the magnetic state, whose order, uneven filling of the orbitals or slight distortion can give a site a gradient or an asymmetry that the structure's symmetry forbids.", "The remaining notes are on the crystal's structure and ground state.", "r²SCAN+rVV10 can give a metal moments that are too large, or that the real one lacks, and can choose the wrong order."], "caution": "The crystal's structure or ground state is in some doubt; see the notes after the results.", "structure": {"cell": {"a": 8.723, "c": 4.234}, "sites": [["La", "3f", 0.4086, 0, 0], ["La", "3g", 0.7616, 0, 0.5], ["Ir", "1a", 0, 0, 0], ["Sb", "2d", "1/3", "2/3", 0.5]], "relaxed_in": "r²SCAN+rVV10", "starting_structure": "a calculated one from the Alexandria database"}, "values": {"sites": {"Ir": {"isomer_shift_mm_per_s": 2.42, "quadrupole_splitting_mm_per_s": 3.61, "Vzz_1e21_V_per_m2": 23.0, "asymmetry": 0.33, "Vzz_axis": "along c", "contact_hyperfine_field_T": null}}}, "ground_state": {"method": "r²SCAN+rVV10", "program": "dft", "energy_above_hull_meV_per_atom": 53, "magnetic_order": "ferromagnetic", "kind_of_order_is_decided_in_this_method": false}, "notes_on_the_results": {"notes": ["The parameters are for atoms at rest. Velocities are for the γ ray of 73 keV. The splitting has the sign of eQVzz, for the ground level's tabulated quadrupole moment Q of +751 mb (Stone, IAEA, INDC(NDS)-0833, 2021).", "At Ir the calculation gives a contact hyperfine field of +7.5 T, counted as positive along the crystal's net spin moment.", "By Löwdin's projections in the DFT code, Ir's d orbitals hold 8.02 electrons, and dxy + dx²−y² − (dxz + dyz)/2 − dz² is +0.05, with z along the axis of Vzz. These counts move charge from anions to cations, so they compare only between sites with like neighbours, and to about 0.03 electron. A positive imbalance makes Vzz more positive, but uneven p orbitals, which aren't counted, often outweigh it.", "The isomer shift is against Ir metal, from the density at the nucleus by a straight line that is fitted to the measured shifts of 7 sites. So few sites make the known error itself unsure, and five of them are complex ions, which we calculated in salts of our own choice.", "The remaining notes are on the crystal's structure and ground state.", "The magnetic order is undecided, since the lowest states are too close to rank with confidence.", "In its magnetic order, a distortion strains the crystal by up to 0.6% and shifts atoms by up to 0.05 Å, which is averaged out in the structure that is given."]}, "run_times": {"this_property": ["r²SCAN+rVV10 single point with electric field gradients (9 atoms, 1,440 k-points, spin-polarised): 8.5 min on 16 vCPUs (Intel Xeon).", "r²SCAN+rVV10 single point with electric field gradients on a coarser k-mesh as a check (9 atoms, 660 k-points, spin-polarised): 4.0 min on 16 vCPUs (Intel Xeon).", "r²SCAN+rVV10 single point, 2 runs (9 atoms, 432 k-points, spin-polarised): 2.0 to 4.5 min each on 16 vCPUs (AMD EPYC).", "Together these used 5.1 vCPU-hours."]}}